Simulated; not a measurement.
{"formula": "Hf4Pd", "space_group": "I4/mmm", "property": "relaxed structure and formation energy", "method": {"name": "r²SCAN", "program": "dft", "known_error": "On alloys and other crystals with few anions or none in our tests, it missed measured formation enthalpies by 0.05 eV per atom and volumes by 1.5% on average. Its competing phases and elements may have used any of our builds. Put on one zero, their energies agreed within 0.13 meV per atom in nine of ten, but about one magnetic run in fifty ended in another state."}, "notes": ["A learned potential took the relaxation's first steps, and DFT finished it. No distortion of lower symmetry was looked for, except any that an order of spins or orbitals brings, so the crystal may be unstable against one.", "The values with spin–orbit coupling rest on a further run, with no atom moved. All the others leave it out.", "The hull is built from a list of measured and predicted phases of these elements, in the same method. Most of those were relaxed by a learned potential and then loosely by DFT, which in a few left the potential's cell as it was.", "In our tests the cohesive energies of 22 transition metals missed by 0.4 eV per atom on average, and a compound carries its elements' errors in proportion.", "The states at the Fermi level are averaged over about 0.1 eV.", "A label such as Hf1 counts that element's sites, in the structure's order.", "The formation energy is relative to hcp Hf and fcc Pd (ferromagnetic in r²SCAN, unlike the real metal; the moments lower that metal by about 10 meV per Pd atom).", "Our list of phases has no other structure of this formula, so none was compared."], "structure": {"cell": {"a": 3.21, "c": 20.06}, "sites": [["Hf", "4e", 0, 0, 0.1925], ["Hf", "4e", 0, 0, 0.4118], ["Pd", "2a", 0, 0, 0]], "relaxed_in": "r²SCAN", "before_relaxation": {"source": "a guess, made by putting other elements into another crystal's structure, and relaxing or resizing it with learned potentials", "space_group": "I4/mmm", "cell": {"a": 3.254, "c": 19.534}, "sites": [["Hf", "4e", 0, 0, 0.1919], ["Hf", "4e", 0, 0, 0.4127], ["Pd", "2a", 0, 0, 0]]}}, "values": {"formation_energy_eV_per_atom": -0.265, "energy_above_hull_meV_per_atom": 43, "cohesive_energy_eV_per_atom": 6.17, "band_gap_eV": 0.0, "states_at_fermi_level_per_eV_per_atom": 0.9, "unenhanced_sommerfeld_coefficient_mJ_per_K2_per_mol_of_atoms": 2.11, "density_g_per_cm3": 13.19, "volume_Å3_per_atom": 20.66, "magnetic_order": "none", "formation_energy_with_spin_orbit_eV_per_atom": -0.267, "band_gap_with_spin_orbit_eV": 0.0, "states_at_fermi_level_with_spin_orbit_per_eV_per_atom": 0.89, "dimensions_of_bonding": 3, "is_polar": false, "nearest_neighbours_Å": {"Hf–Pd": 2.88, "Hf–Hf": 3.09}, "neighbours": {"Hf1": "12 Hf (4 at 3.09, 4 at 3.21 and 4 at 3.24 Å) [cuboctahedron]", "Hf2": "4 Pd at 2.88 Å and 9 Hf (4 at 3.09, 4 at 3.21 and 1 at 3.54 Å)", "Pd": "8 Hf at 2.88 Å and 4 Pd at 3.21 Å [distorted cuboctahedron]"}, "lowest_mixture_of_other_formulas": [{"formula": "Hf2Pd", "space_group": "I4/mmm", "share_of_atoms": 0.6, "formation_energy_eV_per_atom": -0.514, "structure_is_from": "the Materials Project"}, {"formula": "Hf", "share_of_atoms": 0.4}], "energy_above_that_mixture_meV_per_atom": 43}, "notes_on_the_results": {"notes": ["The relaxed crystal is itself among the listed phases, one built by analogy with a form of Zr₄Pd.", "No lower state came from starting with parallel or opposed spins."]}, "run_times": {"relaxation_and_ground_state": ["The learned potential PET-MAD, first guess at the structure, which DFT may not use (5 atoms): 16 s on 4 vCPUs (AMD EPYC).", "r²SCAN single point, 17 runs: from 7 s (5 atoms, 392 k-points, light settings) to 44 s (10 atoms, 200 k-points, spin-polarised, light settings) on 4 vCPUs (AMD EPYC), summing to 4.1 min.", "r²SCAN single point (10 atoms, 196 k-points, spin-polarised, light settings): 15 s on 16 vCPUs (AMD EPYC).", "r²SCAN relaxation (5 atoms, 400 k-points, 6 steps): 20 s on 4 vCPUs (AMD EPYC).", "r²SCAN single point with band energies (5 atoms, 576 k-points, bands at 198 k-points): 23 s on 4 vCPUs (AMD EPYC).", "r²SCAN single point with density of states (5 atoms, 243 k-points, 1,944-point k-mesh for the density of states): 15 s on 4 vCPUs (AMD EPYC).", "r²SCAN+SOC single point with density of states (5 atoms, 243 k-points, 1,944-point k-mesh for the density of states): 18 s on 16 vCPUs (AMD EPYC).", "Together these used 30 vCPU-minutes."]}}